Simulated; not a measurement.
{"formula": "K2ZrF6", "space_group": "Cmcm", "property": "lattice thermal conductivity", "of": {"temperature_K": 300}, "method": {"name": "harmonic phonons by finite displacements in r²SCAN", "program": "Our DFT code for the forces and phonopy 4.13 for the interpolation, with our own scripts for the force constants and sums", "known_error": "In our tests of r²SCAN, 11 of 136 crystals with a measured structure had an imaginary mode, and in 7 crystals whose lowest mode was at 20i to 73i cm⁻¹, VASP's lay within 9 cm⁻¹ of it."}, "notes": ["The remaining notes are on the crystal's structure and ground state.", "A measured crystal that otherwise matches it is reported with a distortion to a lower symmetry, which the calculated one lacks.", "The gap of a halide in r²SCAN is typically 25 to 35% too narrow, by our tests."], "caution": "Some of these results are doubtful; see the notes after them.", "values": {"conductivity_W_per_m_K": null}, "structure": {"cell": {"a": 6.569, "b": 11.459, "c": 6.872}, "sites": [["K", "8f", 0, 0.1553, -0.0001], ["Zr", "4c", 0, 0.5521, 0.25], ["F", "8f", 0, 0.3996, 0.0476], ["F", "8g", 0.1905, 0.6995, 0.25], ["F", "8g", 0.2071, 0.9917, 0.25]], "relaxed_in": "r²SCAN", "starting_structure": "a calculated one from the Materials Project"}, "ground_state": {"method": "r²SCAN", "program": "our DFT code", "energy_above_hull_meV_per_atom": 0, "magnetic_order": "none"}, "notes_on_the_results": {"notes": ["No conductivity was calculated, since the Boltzmann equation needs every phonon to be real.", "There are imaginary modes at 1 of the 6 wavevectors that were calculated. The lowest calculated mode is 36i cm⁻¹ at Γ. It has 81% of its kinetic energy on F and 19% on K. F moves furthest. So the crystal would distort at 0 K, unless zero-point motion prevents it. Heat can make such a structure stable, which harmonic phonons can't show."]}, "run_times": {"this_property": ["Our DFT code, r²SCAN single point, 19 runs (18 atoms, 48 k-points): 16 to 27 s each on 4 vCPUs (AMD EPYC), summing to 7.1 min.", "Our DFT code, r²SCAN single point, 55 runs (36 atoms, 24 k-points): 10 to 17 s each on 16 vCPUs (AMD EPYC), summing to 12 min.", "Our DFT code, r²SCAN DFPT permittivity and Born charges with their ground state (18 atoms, 36 k-points, further k-points of its own for the field's response): 10 s on 16 vCPUs (AMD EPYC).", "phonopy, phonon spectrum and thermal properties from given force constants (18 atoms): 6 s on 4 vCPUs (AMD EPYC).", "phonopy, phonon density of states from given force constants (18 atoms): 4 s on 4 vCPUs (AMD EPYC).", "Together these used 3.7 vCPU-hours."]}}